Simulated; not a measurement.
{"property": "hyperfine couplings of a paramagnetic defect, as ESR and ENDOR would see them", "host": "silicon", "formula": "Si", "defect": "Ge on a site of Si next to an interstitial H", "symbol": "Ge_Si–H_i", "charge": 0, "spin_S": "1/2", "method": "Every coupling is calculated by DFT, and not measured, in the plane-wave PAW program VASP 6.6.1 (a patched build), with the tensors as in Szász, Hornos, Marsman and Gali (Phys. Rev. B 88, 075202). Each is under its method's name: the screened hybrid HSE06; DD-PBE0, an unscreened hybrid with a share of 1/ε∞ = 0.089 of exact exchange (with ε∞ from HSE06 in our DFT code); the meta-GGA r²SCAN; or the GGA PBEsol. With less exact exchange a trapped carrier tends to spread further. The cell has 216 sites, on r²SCAN's lattice from our DFT code, with the Γ point alone, a cutoff of 400 eV and the PAW files Ge_GW, H and Si_GW. The starting structure and the spin came from an earlier search over sites, shapes and spins, in r²SCAN and HSE06 in our DFT code. HSE06 relaxed it at that spin, aiming at forces under 0.05 eV/Å. Each method was then made self-consistent at that one structure and spin, from HSE06's orbitals. To show the one k-point's error, which is probably smaller in the hybrids, PBEsol was also run on a 2×2×2 Monkhorst–Pack mesh. It leaves out the frozen core's polarisation at Ge and Si. No quadrupole coupling is given for Ge, as the field gradient there depends too much on the PAW file or on spin–orbit coupling. The calculation is scalar-relativistic, with no spin–orbit coupling, and so has no g shift and no orbital term. It has no vibrations either. Nuclear spins, moments and abundances are from EasySpin's table, after Stone (IAEA INDC(NDS)-0658 and 0650).", "lab_check": "For nuclei other than transition-metal guests' own, the method passed its check against 73 measured couplings of 45 centres: HSE06's median error in a coupling's size was 7%, with 65 within 30%. DD-PBE0's was 7%, r²SCAN's 10% and PBEsol's 19%. HSE06's median error in 16 measured quadrupole couplings' sizes was 8%, and 58 of 71 centres had the point group of their source's model. Signs weren't checked, and many of the measured values were read from abstracts or from others' tables. Another 8 measured centres have no finished calculation.", "known_error": "In tests in HSE06 on a few centres, the largest coupling of the atom with the most spin changed by up to 7% in a cell twice as large (5 centres, in SiC, AlN, Si₃N₄ and HfO₂), by up to 3% with a higher cutoff and finer grids (9 centres), and by under 1% when relaxed further (10). In the first two of those tests, weaker couplings changed by up to 11% and 6%. All of those were at the Γ point. For five more centres in smaller cells of InGaZnO₄, In₂O₃ and ZnO, three of them at a mean-value point, the higher cutoff and finer grids changed none by over 4%. In narrower gaps the spin reaches further, and the errors are larger: for Se⁺ in Si, in PBEsol, 512 sites on a mesh changed the nearest Si's coupling by about 20%, and a weaker one by over a factor of two. Each PAW file was tested on a few small radicals or free ions, against all-electron X2C in PySCF in the same functional, with the coupling's operator by our own code. Each isotope below has VASP's error in a for the worst test with s-like spin, and for the worst with pure p or d spin, whose a comes from polarisation alone, where there was such a test. Those errors are percentages of the all-electron HSE06 value, and a positive one lies on the side away from zero. With p or d spin, much of r²SCAN's and PBEsol's difference from HSE06 in a is this error in the core's treatment, so b and the atoms' spins compare the functionals more fairly. The field gradients weren't tested in that way. Quadrupole couplings of B, Zn, Ga, Ge and In may be somewhat off. Searching 61 defects again, with three times the random moves, found a lower state at 7 of their 183 stable charges (4%).", "definitions": "Couplings are for H = S·A·I, with the state's whole spin S, and include the sign of the isotope's magnetic moment. The isotropic part a is the contact term. The axial part b is half of the dipolar principal value of largest size, so an axial tensor has a + 2b along its axis and a − b across it. At g = 2, 28.0 MHz splits a line by 1 mT. Vzz is the electric field gradient's principal value of largest size, and η is |Vxx − Vyy|/|Vzz|. In the methods other than HSE06, b and Vzz are from the principal values whose axes lie nearest to HSE06's. An atom's spin is the net spin, in electrons, of all the space that is nearer to it than to any other atom, so a vacancy's is shared among its neighbours. The parts by angular momentum are those within its PAW sphere, which misses much of a diffuse orbital and can take in some of a neighbour's. Places are in Å from the defect's middle. They and the axes are in the Cartesian frame of the primitive cell below. A small v is a vacancy.", "notes": ["In the search this charge was never the lowest, at any Fermi level in the gap, so it would be seen only out of equilibrium, as after light or irradiation.", "In HSE06 15% of the net spin lies on the half of the cell's atoms that are furthest from the defect and from its main spins, so its couplings probably depend on the cell's size.", "In PBEsol on the mesh a level is partly filled, or a filled one lies above an empty one, so there the state isn't a gapped ground state at this spin."], "structure_in_HSE06": {"in_words": "One H lies between the sites, with 1 Si at 1.58 Å and 1 Ge at 1.71 Å. One Ge lies 0.50 Å from a 4-fold site of Si, with 1 H at 1.71 Å and 3 Si at 2.36 Å. Those two atoms are 1.71 Å apart.", "atoms_as_element_x_y_z_spin": ["H 0.49 0.49 0.50 0.06", "Ge -0.49 -0.49 -0.50 0.16", "Si 1.40 1.40 1.41 0.13", "Si -1.66 1.19 -1.66 0.01", "Si 1.20 -1.66 -1.66 0.01", "Si -1.66 -1.66 1.19 0.01", "Si -0.21 2.58 2.59 0.01", "Si 2.58 2.58 -0.21 0.01", "Si 2.59 -0.21 2.59 0.01"]}, "spin_on_all_atoms_by_element": {"HSE06": {"Ge": 0.16, "H": 0.06, "Si": 0.78}, "DD-PBE0": {"Ge": 0.14, "H": 0.06, "Si": 0.81}, "r²SCAN": {"Ge": 0.15, "H": 0.06, "Si": 0.79}, "PBEsol": {"Ge": 0.12, "H": 0.05, "Si": 0.84}, "PBEsol on the mesh": {"Ge": 0.11, "H": 0.04, "Si": 0.85}}, "isotopes": {"⁷³Ge": {"I": "9/2", "γ/2π_MHz/T": -1.49, "Q_barn": -0.19, "natural_abundance_percent": 7.73, "tests_on_radicals": {"with s-like spin": {"all_electron_a_in_HSE06_MHz": -209, "VASP's_error_percent": {"HSE06": 1, "r²SCAN": -2, "PBEsol": 1}}, "with pure p spin": {"all_electron_a_in_HSE06_MHz": -60.2, "VASP's_error_percent": {"HSE06": -3, "r²SCAN": -14, "PBEsol": 0}}, "VASP's_error_in_b_in_HSE06_percent": 1}}, "¹H": {"I": "1/2", "γ/2π_MHz/T": 42.577, "natural_abundance_percent": 99.9885, "tests_on_radicals": {"with s-like spin": {"all_electron_a_in_HSE06_MHz": 1440, "VASP's_error_percent": {"HSE06": 0, "r²SCAN": 1, "PBEsol": 0}}}}, "²⁹Si": {"I": "1/2", "γ/2π_MHz/T": -8.465, "natural_abundance_percent": 4.6832, "tests_on_radicals": {"with s-like spin": {"all_electron_a_in_HSE06_MHz": -416, "VASP's_error_percent": {"HSE06": 1, "r²SCAN": -5, "PBEsol": 2}}, "with pure p spin": {"all_electron_a_in_HSE06_MHz": -145, "VASP's_error_percent": {"HSE06": 3, "r²SCAN": -15, "PBEsol": 8}}, "VASP's_error_in_b_in_HSE06_percent": -1}}}, "about_the_shells": "No symmetry was imposed on the runs. The approximate point group has those of the crystal's operations that keep the nearby atoms within 0.07 Å (0.2 Å in a flexible network, if its bonds match), and the main spins and their couplings within 15%, in HSE06 or on a mesh if one was run. Spins and tensors are averaged over it, since the supercell and its k-point often have less symmetry than the defect. Where they split like nuclei by more than that, the group found is too low. A shell is the nuclei of one element that lie about as far from the defect's middle and whose principal values match within about 5% of the largest, by symmetry or by chance. Its values are their mean, and its place, neighbours and axis are those of one of them. Only the defect's own atoms, those with the most spin and the most strongly coupled are given, and none that lies nearly as close to the defect's image in the next cell. The values are for one frozen structure, whose spin can be gathered on fewer atoms than ESR finds. A real centre that hops or tunnels between like distortions shows their average, and one on another of the host's sites may differ.", "approximate_point_group": "C3v", "shells": [{"nucleus": "⁷³Ge", "count": 1, "role": "the defect's own and the one with the most spin in HSE06", "place_Å": "-0.49 -0.49 -0.50", "neighbours": "1 H at 1.71 Å and 3 Si at 2.36 Å", "spin_on_each_atom": {"HSE06": 0.163, "DD-PBE0": 0.14, "r²SCAN": 0.153, "PBEsol": 0.115, "PBEsol on the mesh": 0.107}, "spin_in_its_sphere_in_HSE06": {"s": 0.012, "p": 0.101, "d": -0.001}, "isotropic_a_MHz": {"HSE06": -36.5, "DD-PBE0": -28.7, "r²SCAN": -32.0, "PBEsol": -23.9, "PBEsol on the mesh": -23.6}, "axial_b_MHz": {"HSE06": -10.5, "DD-PBE0": -9.15, "r²SCAN": -10.3, "PBEsol": -7.53, "PBEsol on the mesh": -7.05}, "principal_values_in_HSE06_MHz": [-57.5, -26.1, -26.1], "axis_of_b_in_HSE06": "0.58 0.58 0.58"}, {"nucleus": "¹H", "count": 1, "role": "the defect's own", "place_Å": "0.49 0.49 0.50", "from_the_nearest_atom_with_the_most_spin_Å": 1.71, "neighbours": "1 Si at 1.58 Å and 1 Ge at 1.71 Å", "spin_on_each_atom": {"HSE06": 0.061, "DD-PBE0": 0.055, "r²SCAN": 0.059, "PBEsol": 0.048, "PBEsol on the mesh": 0.045}, "spin_in_its_sphere_in_HSE06": {"s": -0.01, "p": 0.006}, "isotropic_a_MHz": {"HSE06": -40.1, "DD-PBE0": -27.8, "r²SCAN": -42.8, "PBEsol": -14.6, "PBEsol on the mesh": -13.3}, "axial_b_MHz": {"HSE06": 9.8, "DD-PBE0": 8.35, "r²SCAN": 9.56, "PBEsol": 6.75, "PBEsol on the mesh": 6.26}, "principal_values_in_HSE06_MHz": [-49.9, -49.9, -20.5], "axis_of_b_in_HSE06": "0.58 0.58 0.58"}, {"nucleus": "²⁹Si", "count": 1, "place_Å": "1.40 1.40 1.41", "from_the_nearest_atom_with_the_most_spin_Å": 3.29, "neighbours": "1 H at 1.58 Å and 3 Si at 2.32 Å", "spin_on_each_atom": {"HSE06": 0.131, "DD-PBE0": 0.117, "r²SCAN": 0.131, "PBEsol": 0.098, "PBEsol on the mesh": 0.09}, "spin_in_its_sphere_in_HSE06": {"s": 0.011, "p": 0.059, "d": -0.001}, "isotropic_a_MHz": {"HSE06": -90.4, "DD-PBE0": -72.0, "r²SCAN": -91.4, "PBEsol": -59.7, "PBEsol on the mesh": -58.6}, "axial_b_MHz": {"HSE06": -18.7, "DD-PBE0": -16.8, "r²SCAN": -18.9, "PBEsol": -13.9, "PBEsol on the mesh": -13.0}, "principal_values_in_HSE06_MHz": [-128, -71.6, -71.6], "axis_of_b_in_HSE06": "0.58 0.58 0.58"}, {"nucleus": "²⁹Si", "count": 3, "place_Å": "1.15 -4.32 -4.32", "from_the_nearest_atom_with_the_most_spin_Å": 5.66, "neighbours": "4 Si at 2.34 to 2.36 Å", "spin_on_each_atom": {"HSE06": 0.013, "DD-PBE0": 0.013, "r²SCAN": 0.014, "PBEsol": 0.012, "PBEsol on the mesh": 0.011}, "spin_in_its_sphere_in_HSE06": {"s": 0.003, "p": 0.003}, "isotropic_a_MHz": {"HSE06": -30.4, "DD-PBE0": -29.1, "r²SCAN": -28.9, "PBEsol": -28.2, "PBEsol on the mesh": -25.5}, "axial_b_MHz": {"HSE06": -0.99, "DD-PBE0": -0.91, "r²SCAN": -1.01, "PBEsol": -0.75, "PBEsol on the mesh": -0.65}, "principal_values_in_HSE06_MHz": [-32.4, -29.6, -29.1], "axis_of_b_in_HSE06": "0.78 -0.44 -0.44"}, {"nucleus": "²⁹Si", "count": 3, "place_Å": "-0.20 5.27 5.27", "from_the_nearest_atom_with_the_most_spin_Å": 8.15, "neighbours": "4 Si at 2.34 to 2.36 Å", "spin_on_each_atom": {"HSE06": 0.011, "DD-PBE0": 0.01, "r²SCAN": 0.011, "PBEsol": 0.01, "PBEsol on the mesh": 0.009}, "spin_in_its_sphere_in_HSE06": {"s": 0.003, "p": 0.002}, "isotropic_a_MHz": {"HSE06": -23.8, "DD-PBE0": -23.6, "r²SCAN": -23.8, "PBEsol": -23.9, "PBEsol on the mesh": -20.9}, "axial_b_MHz": {"HSE06": -0.72, "DD-PBE0": -0.67, "r²SCAN": -0.76, "PBEsol": -0.57, "PBEsol on the mesh": -0.47}, "principal_values_in_HSE06_MHz": [-25.2, -23.3, -22.8], "axis_of_b_in_HSE06": "0.81 -0.41 -0.41"}, {"nucleus": "²⁹Si", "count": 3, "caution": "Some of these results are doubtful; see the notes after them.", "place_Å": "-0.22 -2.98 -2.98", "from_the_nearest_atom_with_the_most_spin_Å": 3.52, "neighbours": "4 Si at 2.33 to 2.36 Å", "spin_on_each_atom": {"HSE06": 0.015, "DD-PBE0": 0.015, "r²SCAN": 0.013, "PBEsol": 0.014, "PBEsol on the mesh": 0.013}, "spin_in_its_sphere_in_HSE06": {"s": 0.001, "p": -0.001, "d": 0.002}, "isotropic_a_MHz": {"HSE06": -9.65, "DD-PBE0": -8.28, "r²SCAN": -8.73, "PBEsol": -6.43, "PBEsol on the mesh": -3.6}, "axial_b_MHz": {"HSE06": 0.61, "DD-PBE0": 0.44, "r²SCAN": 0.6, "PBEsol": 0.26, "PBEsol on the mesh": 0.16}, "principal_values_in_HSE06_MHz": [-10.7, -9.84, -8.42], "axis_of_b_in_HSE06": "-0.08 0.71 0.71", "notes_on_the_results": {"caution": ["Between the one k-point and the mesh, PBEsol differs by over a third in this shell's largest hyperfine coupling, so every method is rough there."]}}, {"nucleus": "²⁹Si", "count": 3, "place_Å": "-4.30 1.15 1.15", "from_the_nearest_atom_with_the_most_spin_Å": 4.46, "neighbours": "4 Si at 2.36 Å", "spin_on_each_atom": {"HSE06": 0.004, "DD-PBE0": 0.004, "r²SCAN": 0.004, "PBEsol": 0.005, "PBEsol on the mesh": 0.004}, "spin_in_its_sphere_in_HSE06": {"s": 0.001}, "isotropic_a_MHz": {"HSE06": -8.69, "DD-PBE0": -9.69, "r²SCAN": -9.02, "PBEsol": -11.4, "PBEsol on the mesh": -11.8}, "axial_b_MHz": {"HSE06": -0.26, "DD-PBE0": -0.26, "r²SCAN": -0.34, "PBEsol": -0.23, "PBEsol on the mesh": -0.1}, "principal_values_in_HSE06_MHz": [-9.2, -8.49, -8.37], "axis_of_b_in_HSE06": "-0.52 0.61 0.61"}, {"nucleus": "²⁹Si", "count": 3, "place_Å": "5.24 -0.20 -0.20", "from_the_nearest_atom_with_the_most_spin_Å": 5.75, "neighbours": "4 Si at 2.35 to 2.36 Å", "spin_on_each_atom": {"HSE06": 0.003, "DD-PBE0": 0.004, "r²SCAN": 0.003, "PBEsol": 0.004, "PBEsol on the mesh": 0.004}, "spin_in_its_sphere_in_HSE06": {"s": 0.001}, "isotropic_a_MHz": {"HSE06": -8.58, "DD-PBE0": -10.0, "r²SCAN": -9.51, "PBEsol": -12.1, "PBEsol on the mesh": -11.5}, "axial_b_MHz": {"HSE06": -0.24, "DD-PBE0": -0.24, "r²SCAN": -0.32, "PBEsol": -0.22, "PBEsol on the mesh": -0.09}, "principal_values_in_HSE06_MHz": [-9.05, -8.39, -8.28], "axis_of_b_in_HSE06": "-0.54 0.60 0.60"}], "agreement_between_methods": {"about": "Each is against HSE06. The overlap is 1 − Σ|s − s′|/Σ(|s| + |s′|) over all atoms, and is 1 where their spins are the same. The counts and the mean are over the shells above that have a principal value of 5 MHz or more in HSE06, and the mean is of the changes' sizes, in the principal value whose axis lies nearest to that of HSE06's largest.", "DD-PBE0": {"overlap_of_the_atoms'_spins": 0.95, "shells_with_the_same_sign_of_a": "8 of 8", "same_strongest_shell": true, "mean_change_in_the_largest_principal_value_percent": 14}, "r²SCAN": {"overlap_of_the_atoms'_spins": 0.97, "shells_with_the_same_sign_of_a": "8 of 8", "same_strongest_shell": true, "mean_change_in_the_largest_principal_value_percent": 6}, "PBEsol": {"overlap_of_the_atoms'_spins": 0.89, "shells_with_the_same_sign_of_a": "8 of 8", "same_strongest_shell": true, "mean_change_in_the_largest_principal_value_percent": 29}}, "host_crystal": {"space_group": "Fd-3m", "primitive_cell_Å": ["0.0000 2.7221 -2.7221", "-2.7221 -2.7221 0.0000", "0.0000 2.7221 2.7221"], "supercell_matrix": [[-3, -6, -3], [-3, 0, 3], [-3, 0, -3]], "nearest_image_Å": 16.3}, "run_times": ["a rough start in PBEsol or PBEsol+U, an HSE06 relaxation, and the couplings in HSE06 and then in the three other methods, and in PBEsol on a mesh, in VASP (217 atoms): 6,501 s on 32 vCPUs (Intel Xeon)."]}